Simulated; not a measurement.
{"formula": "Sr6PtCu", "space_group": "P-31c", "property": "relaxed structure and formation energy", "method": {"name": "r²SCAN", "program": "our DFT code", "known_error": "On alloys and other crystals with few anions or none in our tests, it missed measured formation enthalpies by 0.05 eV per atom and volumes by 1.5% on average. Its competing phases and elements may have used any of our builds. Put on one zero, their energies agreed within 0.13 meV per atom in nine of ten, but about one magnetic run in fifty ended in another state."}, "notes": ["A learned potential took the relaxation's first steps, and DFT finished it. No distortion of lower symmetry was looked for, except any that an order of spins or orbitals brings, so the crystal may be unstable against one.", "The values with spin–orbit coupling rest on a further run, with no atom moved. All the others leave it out. In our tests on six compounds, our DFT code and VASP differed by 0.01 eV per atom on average in the coupling's effect on the formation energy.", "The hull is built from a list of measured and predicted phases of these elements, in the same method. Most of those were relaxed by a learned potential and then loosely by DFT, which in a few left the potential's cell as it was.", "In our tests the cohesive energies of 22 transition metals missed by 0.4 eV per atom on average, and a compound carries its elements' errors in proportion.", "The states at the Fermi level are averaged over about 0.1 eV.", "The formation energy is relative to fcc Sr (ferromagnetic in r²SCAN, unlike the real metal; the moments lower that metal by about 8 meV per Sr atom), fcc Pt and fcc Cu.", "Our list of phases has no other structure of this formula, so none was compared."], "values": {"formation_energy_eV_per_atom": -0.278, "energy_above_hull_meV_per_atom": 40, "cohesive_energy_eV_per_atom": 2.82, "band_gap_eV": 0.0, "states_at_fermi_level_per_eV_per_atom": 0.56, "unenhanced_sommerfeld_coefficient_mJ_per_K2_per_mol_of_atoms": 1.32, "density_g_per_cm3": 3.73, "volume_Å3_per_atom": 43.61, "magnetic_order": "none", "formation_energy_with_spin_orbit_eV_per_atom": -0.262, "band_gap_with_spin_orbit_eV": 0.0, "states_at_fermi_level_with_spin_orbit_per_eV_per_atom": 0.56, "dimensions_of_bonding": 3, "is_polar": false, "nearest_neighbours_Å": {"Sr–Pt": 3.0, "Sr–Cu": 3.1}, "neighbours": {"Sr": "1 Pt at 3.00 Å and 1 Cu at 3.10 Å (Pt–Sr–Cu 134°)", "Pt": "6 Sr at 3.00 Å [octahedron]", "Cu": "6 Sr at 3.10 Å [octahedron]"}, "lowest_mixture_of_other_formulas": [{"formula": "Sr6Pt", "space_group": "Pnma", "share_of_atoms": 0.438, "formation_energy_eV_per_atom": -0.349, "structure_is_from": "Alexandria"}, {"formula": "Sr4Pt", "space_group": "Cmce", "share_of_atoms": 0.312, "formation_energy_eV_per_atom": -0.469, "structure_is_from": "Alexandria"}, {"formula": "SrCu", "space_group": "P6_3/mmc", "share_of_atoms": 0.25, "formation_energy_eV_per_atom": -0.076, "structure_is_from": "the Materials Project"}], "energy_above_that_mixture_meV_per_atom": 40}, "structure": {"cell": {"a": 7.499, "c": 14.329}, "sites": [["Sr", "12i", 0.0052, 0.3269, 0.123], ["Pt", "2b", 0, 0, 0], ["Cu", "2c", "1/3", "2/3", 0.25]], "relaxed_in": "r²SCAN", "before_relaxation": {"source": "a calculated one from the Alexandria database", "space_group": "P-31c", "cell": {"a": 7.491, "c": 14.332}, "sites": [["Sr", "12i", 0.0025, 0.3269, 0.1231], ["Pt", "2b", 0, 0, 0], ["Cu", "2c", "1/3", "2/3", 0.25]]}}, "notes_on_the_results": {"notes": ["No moments survive from a start with parallel spins."]}, "run_times": {"relaxation_and_ground_state": ["The learned potential PET-MAD, first guess at the structure, which DFT may not use (16 atoms): 9 s on 4 vCPUs (AMD EPYC).", "Our DFT code, r²SCAN single point, 2 runs (16 atoms): 31 s (75 k-points, light settings) and 2.3 min (18 k-points, spin-polarised) on 4 vCPUs (Intel Xeon).", "Our DFT code, r²SCAN single point (16 atoms, 75 k-points, spin-polarised, light settings): 38 s on 16 vCPUs (Intel Xeon).", "Our DFT code, r²SCAN relaxation, 2 runs (16 atoms): 20 s (75 k-points, 5 steps) and 33 s (196 k-points, 2 steps) on 16 vCPUs (Intel Xeon).", "Our DFT code, r²SCAN single point with band energies (16 atoms, 75 k-points, bands at 68 k-points): 47 s on 16 vCPUs (Intel Xeon).", "Our DFT code, r²SCAN single point with density of states (16 atoms, 32 k-points, 256-point k-mesh for the density of states): 15 s on 16 vCPUs (Intel Xeon).", "Our DFT code, r²SCAN+SOC single point with density of states (16 atoms, 32 k-points, 256-point k-mesh for the density of states): 83 s on 16 vCPUs (Intel Xeon).", "Together these used 75 vCPU-minutes."]}}